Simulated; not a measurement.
{"property": "formation energy and charge levels of a defect in a 2D semiconductor or insulator", "host": "monolayer SnS (puckered)", "formula": "SnS", "defect": "Bi on a site of S", "symbol": "Bi_S", "series": ["Atoms on a site of S, in monolayer SnS, with what is put in changing", "Monolayers with Bi on the site of an anion, with the host changing"], "method": "Plane-wave PAW DFT in our DFT code, on a free-standing monolayer that repeats only in its plane, with no symmetry and no vibrations. r²SCAN+rVV10 made 83 rough relaxations in a cell of 48 sites at one k-point, from different sites, remade bonds, random moves and net spins, and from the lowest neutral shapes among 120 relaxations in a learned potential. The search had no starts from the learned potential PET-MAD. In 3,051 other cases its starts gave a neutral form over 0.1 eV (4% of a typical gap) below the other first starts' in 1.0%, and such a form of another defect in 2.4%. That test covered only neutral states. r²SCAN+rVV10 relaxed the lowest few at each charge in the main cell of 100 sites at Γ, and HSE06, which has no dispersion here, relaxed the lowest few of those, and each charge's shape at the next. r²SCAN+rVV10 also tried HSE06's lowest. rev-vdW-DF2 relaxed only r²SCAN+rVV10's lowest, or failing that HSE06's. Each of these three functionals has its own lattice, which is held. Forces were brought under 0.025 eV/Å. The charges from −2 to +2 were tried. The screened hybrid is a single point on HSE06's structure. It is r²SCAN with a share of exact exchange that follows the sheet's calculated screening, from 10% at short range to 100% at long range. Spin–orbit coupling is only in the values that name it, which are single points with any moment along the normal. Each listed charge's lowest state in the main cell was tested by our DFT code's search for lower electronic states. A charged cell is corrected to a lone defect by our own form of the dielectric-slab correction (after Komsa and others, Phys. Rev. X 4, 031044), with r²SCAN+rVV10's static polarisabilities and the far atoms' potentials.", "lab_check_and_known_error": "This kind missed its lab check for levels, sites and ionisation energies, and passed it for the type of doping. The levels were measured by tunnelling in Mo and W dichalcogenides on substrates, while these sheets are free, and are themselves uncertain by 0.1 to 0.35 eV. With spin–orbit shifts added, HSE06's one-electron levels missed 21 measured depths by 0.30 eV on average (14% of the gap, against a mark of 10%), mostly by being shallower, and ordered 87% of clearly different pairs rightly. Its charge transition levels missed 12 by 0.29 eV (15%), the screened hybrid's by 0.27 (14%), and both ordered only 55% rightly. HSE06 had the measured type of doping in 24 of 26 cases, and the site, shape or spin in 10 of 14, some of them measured on thicker crystals, and two hosts' ionisation energies missed by 3% on average. Before doubtful measurements were set aside those were 25 of 29, 10 of 15 and, for three hosts, 6%. No formation energy was checked against a measurement. In r²SCAN+rVV10, and mostly in Mo and W dichalcogenides, a cell about twice as large moved formation energies and levels by 0.02 eV on average (under 1% of the mean energy or gap), though a shallow carrier's can move by 0.2. In that functional VASP repeated 49 formation energies to 0.02 eV on average (0.7% of their mean size), and 99 levels to under 0.01 eV (0.3% of the gap). In 59 cases from across this kind, a search with three times the starts found an HSE06 state that was over 0.1 eV lower (4% of a typical gap) at 10 of 195 charges, by up to 0.85 eV, though at none in a Mo or W dichalcogenide.", "definitions": "A defect counts as named while its guests stay near their sites and no other atom leaves its own by most of a bond. Other defects of the same atoms, such as swaps, weren't searched in full. Charge transition levels are thermodynamic, between the lowest shapes and spins found at each charge, and include the weakly screened energy of charging a sheet in vacuum. Of the band gaps, only the screened hybrid's and G₀W₀'s have that energy too, so a level just beyond another method's edge (a negative depth) can be inside a free sheet's gap. The screened hybrid's depths can be a few tenths of an eV too large, as its gap is mostly wider than G₀W₀'s and lacks spin–orbit coupling. A substrate or a dielectric would narrow the gap, and make donors and acceptors shallower. A carrier spreads over the cell if its mean weight on the outer half of the atoms is over 60% of that on all. A charge that is only such a carrier isn't counted, and a method that doesn't hold a charge has no value for its levels. A defect that is positive at mid-gap acts as a donor, and one that is negative as an acceptor, while a neutral one may still be a deep trap. There two charges are given where a level lies within 0.1 eV, and a neutral defect's spread carrier counts as given up. The screening length is 2π times the in-plane polarisability. One-electron levels are Kohn–Sham eigenvalues above that method's valence band, aligned by the far atoms with no charge correction. They're among the ten bands on either side of the last filled one, less those that spread over the cell. Without spin or spin–orbit coupling each holds two electrons. HSE06's solid reservoirs have r²SCAN+rVV10's cells, which are scaled to its own minimum unless they hold layers, chains or molecules. In a limit that is rich in one of the host's elements, the monolayer sets the other's, and no further compound is considered. A method in which the monolayer is unstable against its elements has no such limits. Heights count from the bent sheet, and nearest atoms are in Å from the defect's middle, with z along the normal. Moments are Hirshfeld's. A small v is a vacancy.", "notes": ["Bi_S(+2) fits the model of its charge poorly, so its correction is less sure.", "In r²SCAN+rVV10 the level to the charge -2 lies well inside the conduction band, and isn't listed.", "The charge +3 wasn't tried, and may be stable too.", "In HSE06 the charge +2 is stable over less than 0.15 eV, which is within the method's error."], "host_values": {"lattice_constants_Å": {"HSE06": [3.965, 4.439], "r²SCAN+rVV10": [3.959, 4.353], "rev-vdW-DF2": [4.053, 4.243]}, "bonds_in_HSE06_Å": {"Sn–S": [2.57, 2.66]}, "band_gap_eV": {"HSE06": 2.23, "screened hybrid": 3.08, "r²SCAN+rVV10": 1.87, "rev-vdW-DF2": 1.51, "r²SCAN+rVV10 with spin–orbit coupling": 1.79, "G₀W₀ from r²SCAN, on HSE06's structure": 3.07}, "valence_band_from_the_vacuum_eV": {"HSE06": -5.21, "screened hybrid": -5.67, "r²SCAN+rVV10": -4.95, "rev-vdW-DF2": -4.79, "r²SCAN+rVV10 with spin–orbit coupling": -4.96}, "static_screening_length_in_r²SCAN+rVV10_Å": 79.6, "carriers_trapped_by_the_perfect_sheet": {"about": "In the same cells and methods, the sheet with no defect was searched for a pair of holes or of electrons that traps itself, from joined atoms and broken bonds, and in HSE06 for a single carrier, from a few distortions. A positive depth means that they are lower trapped than in the band, and a negative one that the state is metastable. No barrier to trapping was calculated, and none of this was checked against a measurement.", "states": [{"carriers": "an electron", "structure_in_HSE06": "Of the host's atoms, these have drawn together: S–Sn from 3.37 to 2.67 Å. Of the host's atoms, these have drawn apart: S–Sn from 2.66 to 3.12 Å, S–Sn from 2.66 to 3.15 Å and S–Sn from 2.66 to 3.26 Å. The sheet bends by 0.3 Å across the cell. The largest moment is 0.31 μB, on Sn.", "transition": "(0/-1)", "below_the_conduction_band_eV": {"HSE06": -0.44, "screened hybrid": -0.01}}, {"carriers": "two electrons", "structure_in_HSE06": "Of the host's atoms, these have drawn together: S–Sn from 3.37 to 2.61 Å, S–Sn from 3.37 to 2.69 Å, S–Sn from 3.37 to 2.75 Å and Sn–Sn from 4.16 to 3.01 Å. Of the host's atoms, these have drawn apart: S–Sn from 2.66 to 3.18 Å, S–Sn from 2.66 to 3.24 Å and S–Sn from 2.66 to 3.52 Å. The sheet bends by 0.4 Å across the cell.", "transition": "(0/-2)", "below_the_conduction_band_eV": {"HSE06": -0.16, "screened hybrid": 0.28, "r²SCAN+rVV10": -0.3}}, {"carriers": "a hole", "structure_in_HSE06": "No bond is made or broken. The sheet bends by 0.2 Å across the cell. The largest moment is 0.32 μB, on Sn.", "transition": "(+1/0)", "above_the_valence_band_eV": {"HSE06": -0.15, "screened hybrid": 0.23}}, {"carriers": "two holes", "structure_in_HSE06": "Of the host's atoms, these have drawn together: S–Sn from 3.37 to 2.60 Å (×2). Of the host's atoms, these have drawn apart: S–Sn from 2.66 to 3.47 Å (×2). The sheet bends by 0.5 Å across the cell.", "transition": "(+2/0)", "above_the_valence_band_eV": {"HSE06": -0.08, "screened hybrid": 0.26, "r²SCAN+rVV10": -0.36}}]}, "formation_energy_eV_per_formula_unit": {"HSE06": -0.82, "r²SCAN+rVV10": -0.77, "rev-vdW-DF2": -0.83}}, "formation_energy_when_neutral_eV": {"from solid Bi (R-3m) and α-S": {"HSE06": 2.25, "r²SCAN+rVV10": 2.38, "rev-vdW-DF2": 2.25}, "on the two limits": "They are lower bounds, since a guest's own compounds with the host's elements may form first, which can raise them by several eV.", "Sn-rich, with Bi from solid Bi (R-3m)": {"HSE06": 1.43, "r²SCAN+rVV10": 1.62, "rev-vdW-DF2": 1.42}, "S-rich, with Bi from solid Bi (R-3m)": {"HSE06": 2.25, "r²SCAN+rVV10": 2.38, "rev-vdW-DF2": 2.25}}, "charge_with_the_Fermi_level_at_mid_gap": {"HSE06": "0 or -1", "screened hybrid": "0 or -1", "r²SCAN+rVV10": "0 or -1", "rev-vdW-DF2": "0 or -1"}, "charges_stable_within_the_gap": {"HSE06": [2, 1, 0, -1], "screened hybrid": [2, 1, 0, -1]}, "charge_transition_levels": [{"transition": "(+2/+1)", "from_the_vacuum_eV": {"HSE06": -5.08, "screened hybrid": -5.13, "r²SCAN+rVV10": -5.02, "rev-vdW-DF2": -4.96, "r²SCAN+rVV10 with spin–orbit coupling": -5.02}, "above_the_valence_band_eV": {"HSE06": 0.13, "screened hybrid": 0.54, "r²SCAN+rVV10": -0.06, "rev-vdW-DF2": -0.17, "r²SCAN+rVV10 with spin–orbit coupling": -0.06}, "below_the_conduction_band_eV": {"HSE06": 2.1, "screened hybrid": 2.54, "r²SCAN+rVV10": 1.93, "rev-vdW-DF2": 1.68, "r²SCAN+rVV10 with spin–orbit coupling": 1.84}}, {"transition": "(+1/0)", "from_the_vacuum_eV": {"HSE06": -4.39, "screened hybrid": -4.54, "r²SCAN+rVV10": -4.48, "rev-vdW-DF2": -4.4, "r²SCAN+rVV10 with spin–orbit coupling": -4.48}, "above_the_valence_band_eV": {"HSE06": 0.82, "screened hybrid": 1.13, "r²SCAN+rVV10": 0.48, "rev-vdW-DF2": 0.4, "r²SCAN+rVV10 with spin–orbit coupling": 0.49}, "below_the_conduction_band_eV": {"HSE06": 1.41, "screened hybrid": 1.95, "r²SCAN+rVV10": 1.39, "rev-vdW-DF2": 1.11, "r²SCAN+rVV10 with spin–orbit coupling": 1.3}}, {"transition": "(0/-1)", "from_the_vacuum_eV": {"HSE06": -4.14, "screened hybrid": -4.2, "r²SCAN+rVV10": -4.12, "rev-vdW-DF2": -4.1, "r²SCAN+rVV10 with spin–orbit coupling": -4.06}, "above_the_valence_band_eV": {"HSE06": 1.07, "screened hybrid": 1.47, "r²SCAN+rVV10": 0.84, "rev-vdW-DF2": 0.69, "r²SCAN+rVV10 with spin–orbit coupling": 0.9}, "below_the_conduction_band_eV": {"HSE06": 1.16, "screened hybrid": 1.61, "r²SCAN+rVV10": 1.03, "rev-vdW-DF2": 0.81, "r²SCAN+rVV10 with spin–orbit coupling": 0.88}}], "agreement_of_the_methods": "HSE06, r²SCAN+rVV10 and rev-vdW-DF2 agree on the sign of the formation energy from the elements, and span 0.13 eV, or 5% of the largest. HSE06, screened hybrid, r²SCAN+rVV10 and rev-vdW-DF2 agree on its charge at mid-gap, though a level lies close to there. From the vacuum, the 4 functionals' (+2/+1) levels span 0.17 eV, or 8% of HSE06's gap. From the vacuum, the 4 functionals' (+1/0) levels span 0.15 eV, or 7% of HSE06's gap. From the vacuum, the 4 functionals' (0/-1) levels span 0.10 eV, or 4% of HSE06's gap.", "states": [{"charge": 2, "method": "HSE06", "net_spin_μB": 1, "structure": "One Bi lies 1.01 Å outwards and 0.18 Å sideways from a site of S, with 3 Sn at 2.93, 3.06 and 3.23 Å. Of the host's atoms, these have drawn together: S–Sn from 3.37 to 2.50 Å and S–Sn from 3.37 to 2.79 Å. Of the host's atoms, these have drawn apart: S–Sn from 2.66 to 3.65 Å. The sheet bends by 0.3 Å across the cell.", "largest_moments_μB": ["Bi 0.31", "Sn 0.24", "S 0.08", "Sn 0.07"], "Bader_charges_e": ["Bi -0.03"], "one_electron_levels_in_the_gap_eV": {"HSE06": ["0.42: up, filled, 43% on Sn, 35% on S, 22% on Bi", "1.71: up, empty, 45% on Sn, 35% on S, 20% on Bi", "1.16: down, empty, 45% on Sn, 30% on S, 25% on Bi", "1.78: down, empty, 46% on Sn, 35% on S, 20% on Bi"], "r²SCAN+rVV10 with spin–orbit coupling": ["0.37: filled", "0.76: empty", "1.18: empty", "1.28: empty"]}, "charge_correction_eV": 2.01, "nearest_atoms": ["Bi 0.00 0.00 1.86", "Sn -0.12 -0.59 -1.31", "Sn 2.03 1.77 0.70", "Sn -2.29 1.87 1.04", "Sn -2.06 -2.81 1.31", "Sn 1.87 -2.84 1.27", "S -2.09 -2.33 -1.18", "S 1.89 -2.35 -1.23", "S -2.15 2.15 -1.45"], "next_states_found": [{"higher_by_eV": {"HSE06": 0.08}, "net_spin_μB": 1, "structure": "One Bi lies 1.04 Å outwards and 0.36 Å sideways from a site of S, with 5 Sn at 2.99, 3.13, 3.25, 3.32 and 3.39 Å. Of the host's atoms, these have drawn together: S–Sn from 3.37 to 2.77 Å. The sheet bends by 0.3 Å across the cell."}]}, {"charge": 1, "method": "HSE06", "net_spin_μB": 0, "structure": "One Bi lies 0.95 Å outwards and 0.09 Å sideways from a site of S, with 4 Sn at 2.92, 3.05, 3.13 and 3.44 Å. Of the host's atoms, these have drawn together: S–Sn from 3.37 to 2.52 Å and S–Sn from 3.37 to 2.78 Å. Of the host's atoms, these have drawn apart: S–Sn from 2.66 to 3.74 Å. The sheet bends by 0.2 Å across the cell.", "Bader_charges_e": ["Bi -0.23"], "one_electron_levels_in_the_gap_eV": {"HSE06": ["0.09: filled, 48% on S, 40% on Sn, 11% on Bi", "0.42: filled, 44% on Sn, 31% on S, 25% on Bi", "1.79: empty, 47% on Sn, 35% on S, 19% on Bi"], "r²SCAN+rVV10 with spin–orbit coupling": ["0.40 (×2): filled", "1.28 (×2): empty"]}, "charge_correction_eV": 0.49, "nearest_atoms": ["Bi 0.00 0.00 1.99", "Sn -0.08 -0.50 -1.10", "Sn 2.04 1.78 0.89", "Sn -2.33 1.91 1.55", "Sn -2.01 -2.73 1.41", "Sn 1.97 -2.78 1.45", "S -2.05 -2.26 -1.06", "S -2.15 2.20 -1.03", "S 1.96 -2.28 -1.07", "S 1.84 2.17 -1.54"], "next_states_found": [{"higher_by_eV": {"HSE06": 0.07}, "net_spin_μB": 0, "structure": "One Bi lies 1.01 Å outwards and 0.42 Å sideways from a site of S, with 5 Sn at 2.94, 3.04, 3.18, 3.37 and 3.39 Å."}, {"higher_by_eV": {"HSE06": 0.2}, "net_spin_μB": 0, "structure": "One Bi lies 0.18 Å outwards and 0.11 Å sideways from a site of S, with 1 S at 2.69 Å and 3 Sn at 3.02 (×2) and 3.11 Å. Of the host's atoms, these have drawn together: S–Sn from 3.37 to 2.75 Å. Of the host's atoms, these have drawn apart: S–Sn from 2.66 to 3.77 Å. The sheet bends by 0.3 Å across the cell."}]}, {"charge": 0, "method": "HSE06", "net_spin_μB": 1, "structure": "One Bi lies 0.99 Å outwards and 0.21 Å sideways from a site of S, with 5 Sn at 3.03 (×2), 3.10, 3.25 and 3.38 Å. The sheet bends by 0.2 Å across the cell.", "largest_moments_μB": ["Sn 0.27", "Bi 0.25", "Sn 0.11", "S 0.07"], "Bader_charges_e": ["Bi -0.37"], "one_electron_levels_in_the_gap_eV": {"HSE06": ["0.31: up, filled, 47% on Sn, 28% on S, 26% on Bi", "0.53: up, filled, 45% on Sn, 35% on S, 19% on Bi", "0.11: down, filled, 47% on S, 40% on Sn, 14% on Bi", "0.43: down, filled, 46% on Sn, 28% on S, 26% on Bi", "1.20: down, empty, 49% on Sn, 29% on S, 22% on Bi"], "r²SCAN+rVV10 with spin–orbit coupling": ["0.32: filled", "0.41: filled", "0.52: filled", "0.89: empty"]}, "nearest_atoms": ["Bi 0.00 0.00 2.21", "Sn 0.08 -0.21 -0.89", "Sn 2.19 1.96 1.49", "Sn -2.19 2.04 1.72", "Sn -1.87 -2.53 1.41", "Sn 2.10 -2.57 1.53", "S -1.96 2.40 -0.83", "S 2.04 2.39 -0.99", "S 2.09 -2.02 -0.96", "S -1.92 -2.02 -1.05"], "next_states_found": [{"higher_by_eV": {"HSE06": 0.12}, "net_spin_μB": 1, "structure": "One Bi lies 0.34 Å outwards from a site of S, with 5 Sn at 2.98, 3.00 (×2) and 3.35 (×2) Å. The sheet bends by 0.3 Å across the cell."}]}, {"charge": -1, "method": "HSE06", "net_spin_μB": 0, "structure": "One Bi lies 0.94 Å outwards and 0.23 Å sideways from a site of S, with 5 Sn at 3.01 (×3) and 3.29 (×2) Å. The sheet bends by 0.4 Å across the cell.", "Bader_charges_e": ["Bi -0.58"], "one_electron_levels_in_the_gap_eV": {"HSE06": ["0.23: filled, 40% on Sn, 34% on S, 26% on Bi", "0.39: filled, 49% on Sn, 26% on Bi, 26% on S", "0.56: filled, 47% on Sn, 31% on S, 22% on Bi"], "r²SCAN+rVV10 with spin–orbit coupling": ["0.44 (×2): filled", "0.55 (×2): filled"]}, "charge_correction_eV": 0.52, "nearest_atoms": ["Bi 0.00 0.00 2.34", "Sn 0.00 -0.23 -0.67", "Sn -2.22 1.98 1.89", "Sn 2.21 1.98 1.89", "Sn -1.98 -2.54 1.67", "Sn 1.98 -2.55 1.67", "S 2.00 2.38 -0.66", "S -2.00 2.38 -0.67", "S 2.02 -2.04 -0.82", "S -2.02 -2.04 -0.82"]}], "lowest_neutral_shapes_of_the_search": [{"method": "r²SCAN+rVV10, roughly, in the small cell", "above_the_lowest_eV": 0.0, "net_spin_μB": 1, "structure": "One Bi lies 1.00 Å outwards and 0.18 Å sideways from a site of S, with 5 Sn at 3.02 (×2), 3.12, 3.20 and 3.30 Å."}, {"method": "r²SCAN+rVV10, roughly, in the small cell", "above_the_lowest_eV": 0.1, "net_spin_μB": 1, "structure": "One Bi lies 0.31 Å outwards from a site of S, with 5 Sn at 2.97, 2.99 (×2) and 3.27 (×2) Å. The sheet bends by 0.2 Å across the cell."}, {"method": "r²SCAN+rVV10, roughly, in the small cell", "above_the_lowest_eV": 0.88, "net_spin_μB": 1, "structure": "One Sn lies 1.09 Å inwards and 1.21 Å sideways from a site of Sn, with 2 S at 2.48 and 2.60 Å, 1 Bi at 2.83 Å and 1 Sn at 2.93 Å. One Bi lies 1.74 Å outwards and 0.09 Å sideways from a site of S, with 3 Sn at 2.83, 3.03 and 3.41 Å. From it, that site's other neighbours are 1 Sn at 4.77 Å. Those two sites are 2.66 Å apart. The sheet bends by 0.2 Å across the cell."}], "run_times": ["r²SCAN+rVV10 single point in our DFT code (48 atoms): 20 s on 4 vCPUs (AMD EPYC).", "r²SCAN+rVV10 rough relaxations of the search, up to eight in turn, in our DFT code, 16 runs (48 atoms): 134 to 3,298 s each on 4 vCPUs (AMD EPYC 9755).", "relaxations with a learned potential, and not DFT (48 atoms): 5 s on one shared H100.", "r²SCAN+rVV10 single point in our DFT code, 6 runs (100 atoms): 27 to 169 s each on 16 vCPUs (AMD EPYC, AMD EPYC 9755).", "r²SCAN+rVV10 relaxation in our DFT code, 12 runs (100 atoms): 142 to 548 s each on 16 vCPUs (AMD EPYC 9755).", "HSE06 single point in our DFT code (100 atoms): 14 s on one H100.", "HSE06 relaxation in our DFT code, 15 runs (100 atoms): 12 to 31 s each on one H100.", "HSE06 search for a lower electronic state in our DFT code, 6 runs (100 atoms): 30 to 51 s each on one H100.", "r²SCAN+rVV10 search for a lower electronic state in our DFT code, 5 runs (100 atoms): 191 to 339 s each on 16 vCPUs (AMD EPYC 9755).", "screened hybrid single point in our DFT code (100 atoms): 29 s on one H100.", "screened hybrid single point with a search for a lower electronic state in our DFT code, 4 runs (100 atoms): 39 to 93 s each on one H100.", "rev-vdW-DF2 single point in our DFT code (100 atoms): 29 s on 16 vCPUs (AMD EPYC).", "rev-vdW-DF2 relaxation with a search for a lower electronic state in our DFT code, 4 runs (100 atoms): 119 to 333 s each on 16 vCPUs (AMD EPYC 9755).", "r²SCAN+rVV10 spin–orbit single point in our DFT code (100 atoms): 15 s on one H200.", "r²SCAN+rVV10 spin–orbit single point with a search for a lower electronic state in our DFT code, 4 runs (100 atoms): 12 to 31 s each on one H100."]}